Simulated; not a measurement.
{"subject": "cubic SrTiO₃ with H on 2.08% of the O sites (1.0×10²¹ cm⁻³)", "series": ["Dopants on 2.08% of the O sites of cubic SrTiO₃ (1.0×10²¹ cm⁻³)", "H on O in cubic SrTiO₃"], "host": {"name": "cubic SrTiO₃", "space_group": "Pm-3m", "conventional_vectors_ang": {"a": [3.907, 0.0, 0.0], "b": [0.0, 3.907, 0.0], "c": [0.0, 0.0, 3.907]}, "about": "Its lattice was relaxed beforehand in our DFT code, with r²SCAN. It's kept cubic, as at room temperature, though its octahedra would turn at 0 K.", "conduction_edge_at": "Γ", "valence_edge_at": "R"}, "cell": {"about": "One neutral dopant in a periodic cell with the undoped lattice, so the dopants form an ordered array, all of them substitutional, with no pairs, clusters or compensating defects. It doesn't show whether so much can be dissolved, or how much of it would be active in a real sample. In particular, one neutral dopant can't form a negative DX centre by taking another's electron.", "formula": "Sr16Ti16O47H", "nearest_dopants_apart_ang": 11.1, "vectors_ang": [[0.0, 7.813, 7.813], [7.813, 0.0, 7.813], [7.813, 7.813, 0.0]]}, "structure": {"method": "r²SCAN in VASP 6.6.1 (our patched build), on a k-mesh of 3×3×3, through Γ, with our own optimiser. PBEsol first relaxed 6 starts with no symmetry in a cell of 80 atoms: the dopant on its site, with its neighbours moved out or in, with a bond broken in either of two ways, and shaken. r²SCAN then relaxed the lowest few there, each with the symmetry that it nearly had, and the best once more with no symmetry and a bond stretched. A form with less symmetry is taken only if it's lower by about 0.03 eV. In r²SCAN, a dopant whose valence differs from the replaced atom's began with a moment, and unless one is given lost it, or was lower without it. A hybrid's own relaxation, which wasn't run, might trap a carrier that this leaves free.", "site": "O site, beside 2 Ti", "point_group": "4/mmm", "keeps_the_site's_symmetry": true, "dopant's_move_ang": 0.0, "bonds_ang": ["Ti 2.037", "Ti 2.037"], "the_replaced_atom's_bonds_ang": ["Ti 1.953", "Ti 1.953"], "atoms_near_the_dopant_ang": ["H 0.000 0.000 0.000", "Ti 2.037 0.000 0.000", "Ti -2.037 0.000 0.000", "O 1.869 -1.934 0.000", "O 1.869 0.000 -1.934", "O 1.869 0.000 1.934", "O 1.869 1.934 0.000", "O -1.869 -1.934 0.000", "O -1.869 0.000 -1.934", "O -1.869 0.000 1.934", "O -1.869 1.934 0.000", "Sr 0.000 -1.978 -1.977", "Sr 0.000 -1.978 1.978", "Sr 0.000 1.978 -1.978", "Sr 0.000 1.978 1.978", "O -3.883 0.000 0.000", "O 3.883 0.000 0.000", "O 0.000 0.000 3.958", "O 0.000 3.958 0.000", "O 0.000 -3.958 0.000", "O 0.000 0.000 -3.958"]}, "lattice_strain": {"method": "r²SCAN in VASP 6.6.1 (our patched build): the doped cell's stress, less the undoped cell's and corrected for the plane waves' cutoff and the forces left on its atoms, over the host's stiffness. This is the strain that would free the cell, to first order, averaged over the dopant's orientations. It includes the free carriers' own effect. The bands below are at the undoped lattice, and the gap's further change is the undoped host's under this strain, in r²SCAN.", "known_error": "Against measured lattices, for 17 dopants in Si, Ge, diamond, GaAs, GaSb and two oxides, the median error in the strain over the dopants' density was 0.25 Å³, or 9%, with every sign right, which passed our check. In those oxides, Nb's in SrTiO₃ was 1% too large, and Sn's in In₂O₃ 37% too small. It has no layered host.", "mean_linear_strain_percent": 0.03, "linear_strain_over_the_dopants'_density_ang3": 0.29, "gap's_further_change_eV": -0.002}, "bands": {"method": "Each method is a self-consistent run in VASP 6.6.1 (our patched build) on the structure above, with a Gaussian smearing of 0.08 eV and no spin–orbit coupling. Our own script unfolds its orbitals by projecting them on the host's Bloch states. A doped cell's band edge is where most of the weight of the host's edge state has gone, so the dopant's own states may lie in the gap beyond it. Where the dopant splits degenerate states, an edge or valley is the mean of those that fold onto one k-point of the cell. Changes are from the same cell with no dopant, and an edge's own shift is against the mean potential at the cores of the host's atoms beyond the dopant's neighbours. A share on an atom is that of the weight within all the atoms' spheres. Carriers count as free where over half of their orbital (or 35%, if that gives a whole number of them) lies on the host's few states nearest the edge, or nearly all on its nearest dozen, and the edge itself holds some. Two filled orbitals that share one such state evenly count as one. The plane waves reach 430 eV, with the PAW files H_GW, O_GW, Sr_sv and Ti_sv. The undoped host's Fermi surface for that many carriers comes from fine k-meshes of its primitive cell, in the same method, at 0 K, and gives the rigid bands' values. The unfolded band's shift and slope at 4 pairs of k-points then give the values with the dopant, and those with the same carriers in a uniform background in its place. Those points lie away from the array's Bragg planes, on HSE06's surface for the nearest of 0.5, 1, 2 or 3 carriers in the cell. An ordered array also slows an orbital just by mixing in the host's states that it folds nearby, as a random alloy wouldn't. So the slope is divided by that which the same mixture of up to 14 of the nearest would have in the rigid bands. The Fermi level and the edges keep the array's repulsion between those states, except among nearly level ones, whose mean is taken. The optical mass is ne²/ε₀ωp², with ωp unscreened, so a measured plasma edge lies lower by about √ε∞. It has no enhancement by phonons. None of these functionals has the carriers' dynamical screening, which narrows a real doped crystal's gap, and only the hybrid has part of their exchange. The array folds host states near the conduction edge onto each other, and the dopant's self-consistent potential mixes them. The scattering potential is the root-mean-square matrix element between those that first become nearly level, about 0.09 eV from the edge and 0.80 Å⁻¹ apart, times the cell's volume. Where a second band is nearly level at the same wavevector, the mean includes the element with it too, which may be zero by symmetry. In the Born approximation the rate of scattering between them goes as its square. It isn't a mobility, and says nothing of scattering between other states. It's left out where the dopant mixes them strongly with further levels.", "known_error": "The masses missed our check against measured plasma energies: for 10 pairs of host and dopant, HSE06's median error was 32%, and the meta-GGAs' 19 to 34%. In HSE06, Mo in In₂O₃ got no mass, and counts as a miss. P in Ge was within 1%, Sn in In₂O₃ about 10% too light, C in GaAs 45% too heavy, and Nb in SrTiO₃ 65% too light. Two labs' masses for Al in ZnO themselves differ by a factor of 1.8. The rise of the absorption edge, or of the Fermi level over the valence edge, missed our check: for 10 donors in oxides and GaN, HSE06's was always above the measured one, by a median of 0.24 eV, or 82%, and the meta-GGAs' by 0.23 to 0.29 eV. It had the right order in 39 of the 41 pairs of one lab's samples that differ by over 0.05 eV. The gap's narrowing by carriers missed our check: for Si in β-Ga₂O₃ and Zn in GaAs, HSE06 gave only about 12% of that inferred from measurements, and the meta-GGAs about 5%. In our tests on F in ZnO and Al in Si, a cutoff of 620 eV with finer grids moved the meta-GGAs' change of gap, Fermi level and mass by at most 1%. For Al in 54 atoms of Si, a finer k-mesh moved HSE06's by 3%, 1% and under 1%. The array's shape matters. For 147 dopants in two shapes of cell, scaled to one concentration, r²SCAN's change of gap differed by a median of 0.012 eV (28% of it), and for one in ten by over 0.04 eV, or more than its own size. Between two shapes of cell, for 120 donors and acceptors in r²SCAN, the dopant's effect on the Fermi level differed by a median of 0.006 eV (2% of its depth), and for one in ten by over 0.04 eV (9%). Its effect on the mass differed by under 4% of the mass for nine in ten.", "HSE06, a screened hybrid": {"k_mesh": "2×2×2, through Γ", "spin": "It was run without spin.", "outcome": "Each dopant gives 1 free electron to the host's conduction band, or 1.0×10²¹ cm⁻³.", "undoped_gap_eV": 3.306, "gap_change_eV": 0.124, "conduction_edge": {"shift_eV": 0.053, "weight_kept_percent": 99, "on_the_dopant_percent": 0.0}, "valence_edge": {"shift_eV": -0.071, "weight_kept_percent": 94, "on_the_dopant_percent": 0.0, "split_between": [{"shift_eV": -0.259, "weight_percent": 15}, {"shift_eV": -0.055, "weight_percent": 45}, {"shift_eV": -0.007, "weight_percent": 33}]}, "free_electrons": {"with_the_dopant": {"fermi_level_above_the_conduction_edge_eV": 0.171, "fermi_level_above_the_valence_edge_eV": 3.601, "optical_mass_in_electron_masses": 0.709, "unscreened_plasma_energy_eV": 1.43}, "undoped_in_a_uniform_background": {"gap_change_eV": 0.056, "fermi_level_above_the_conduction_edge_eV": 0.178, "optical_mass_in_electron_masses": 0.678, "unscreened_plasma_energy_eV": 1.46}, "undoped_with_rigid_bands": {"fermi_level_above_the_conduction_edge_eV": 0.167, "optical_mass_in_electron_masses": 0.688, "unscreened_plasma_energy_eV": 1.45, "states_at_the_fermi_level_per_eV_cm3": 1.1e+22}}, "band_at_the_fermi_surface": {"slope_over_the_undoped_band's": 0.97, "at_each_pair_of_k_points": [0.91, 1.01, 0.93, 1.01], "with_only_the_seven_nearest_put_down_to_the_array": 0.97, "with_the_array's_own_slowing": 0.96, "weight_kept_percent": 98, "on_the_dopant_percent": 0.0, "on_the_replaced_atom_when_undoped_percent": 0.0}, "scattering_potential_for_electrons_eV_ang3": 2.0}, "r²SCAN, a meta-GGA": {"k_mesh": "6×6×6, through Γ", "spin": "It was run without spin.", "outcome": "Each dopant gives 1 free electron to the host's conduction band, or 1.0×10²¹ cm⁻³.", "undoped_gap_eV": 2.279, "gap_change_eV": 0.151, "conduction_edge": {"shift_eV": 0.085, "weight_kept_percent": 99, "on_the_dopant_percent": 0.0}, "valence_edge": {"shift_eV": -0.066, "weight_kept_percent": 94, "on_the_dopant_percent": 0.0, "split_between": [{"shift_eV": -0.247, "weight_percent": 15}, {"shift_eV": -0.056, "weight_percent": 46}, {"shift_eV": -0.001, "weight_percent": 33}]}, "free_electrons": {"with_the_dopant": {"fermi_level_above_the_conduction_edge_eV": 0.148, "fermi_level_above_the_valence_edge_eV": 2.578, "optical_mass_in_electron_masses": 0.771, "unscreened_plasma_energy_eV": 1.37}, "undoped_in_a_uniform_background": {"gap_change_eV": 0.088, "fermi_level_above_the_conduction_edge_eV": 0.153, "optical_mass_in_electron_masses": 0.736, "unscreened_plasma_energy_eV": 1.4}, "undoped_with_rigid_bands": {"fermi_level_above_the_conduction_edge_eV": 0.151, "optical_mass_in_electron_masses": 0.732, "unscreened_plasma_energy_eV": 1.4, "states_at_the_fermi_level_per_eV_cm3": 1.3e+22}, "rigid_bands'_change_with_spin_orbit_coupling": {"fermi_level's_depth_eV": 0.01, "optical_mass_percent": 2}}, "band_at_the_fermi_surface": {"slope_over_the_undoped_band's": 0.95, "at_each_pair_of_k_points": [0.89, 0.99, 0.91, 0.99], "with_only_the_seven_nearest_put_down_to_the_array": 0.94, "with_the_array's_own_slowing": 0.94, "weight_kept_percent": 98, "on_the_dopant_percent": 0.0, "on_the_replaced_atom_when_undoped_percent": 0.0}, "scattering_potential_for_electrons_eV_ang3": 2.0}, "TASK, a meta-GGA made for band gaps": {"k_mesh": "6×6×6, through Γ", "spin": "It was run without spin.", "outcome": "Each dopant gives 1 free electron to the host's conduction band, or 1.0×10²¹ cm⁻³.", "undoped_gap_eV": 2.707, "gap_change_eV": 0.162, "conduction_edge": {"shift_eV": 0.094, "weight_kept_percent": 99, "on_the_dopant_percent": 0.0}, "valence_edge": {"shift_eV": -0.069, "weight_kept_percent": 93, "on_the_dopant_percent": 0.0, "split_between": [{"shift_eV": -0.248, "weight_percent": 16}, {"shift_eV": -0.055, "weight_percent": 45}, {"shift_eV": -0.003, "weight_percent": 33}]}, "free_electrons": {"with_the_dopant": {"fermi_level_above_the_conduction_edge_eV": 0.135, "fermi_level_above_the_valence_edge_eV": 3.004, "optical_mass_in_electron_masses": 0.795, "unscreened_plasma_energy_eV": 1.35}, "undoped_in_a_uniform_background": {"gap_change_eV": 0.101, "fermi_level_above_the_conduction_edge_eV": 0.14, "optical_mass_in_electron_masses": 0.759, "unscreened_plasma_energy_eV": 1.38}, "undoped_with_rigid_bands": {"fermi_level_above_the_conduction_edge_eV": 0.137, "optical_mass_in_electron_masses": 0.757, "unscreened_plasma_energy_eV": 1.38, "states_at_the_fermi_level_per_eV_cm3": 1.5e+22}}, "band_at_the_fermi_surface": {"slope_over_the_undoped_band's": 0.95, "at_each_pair_of_k_points": [0.88, 0.99, 0.91, 0.99], "with_only_the_seven_nearest_put_down_to_the_array": 0.95, "with_the_array's_own_slowing": 0.94, "weight_kept_percent": 98, "on_the_dopant_percent": 0.0, "on_the_replaced_atom_when_undoped_percent": 0.0}, "scattering_potential_for_electrons_eV_ang3": 2.0}, "LAK, a meta-GGA made for gaps and bonding": {"k_mesh": "6×6×6, through Γ", "spin": "It was run without spin.", "outcome": "Each dopant gives 1 free electron to the host's conduction band, or 1.0×10²¹ cm⁻³.", "undoped_gap_eV": 2.494, "gap_change_eV": 0.15, "conduction_edge": {"shift_eV": 0.083, "weight_kept_percent": 99, "on_the_dopant_percent": 0.0}, "valence_edge": {"shift_eV": -0.067, "weight_kept_percent": 94, "on_the_dopant_percent": 0.0, "split_between": [{"shift_eV": -0.247, "weight_percent": 15}, {"shift_eV": -0.057, "weight_percent": 46}, {"shift_eV": -0.001, "weight_percent": 33}]}, "free_electrons": {"with_the_dopant": {"fermi_level_above_the_conduction_edge_eV": 0.144, "fermi_level_above_the_valence_edge_eV": 2.788, "optical_mass_in_electron_masses": 0.805, "unscreened_plasma_energy_eV": 1.34}, "undoped_in_a_uniform_background": {"gap_change_eV": 0.09, "fermi_level_above_the_conduction_edge_eV": 0.149, "optical_mass_in_electron_masses": 0.768, "unscreened_plasma_energy_eV": 1.37}, "undoped_with_rigid_bands": {"fermi_level_above_the_conduction_edge_eV": 0.147, "optical_mass_in_electron_masses": 0.765, "unscreened_plasma_energy_eV": 1.37, "states_at_the_fermi_level_per_eV_cm3": 1.3e+22}}, "band_at_the_fermi_surface": {"slope_over_the_undoped_band's": 0.95, "at_each_pair_of_k_points": [0.89, 0.99, 0.91, 0.99], "with_only_the_seven_nearest_put_down_to_the_array": 0.94, "with_the_array's_own_slowing": 0.94, "weight_kept_percent": 98, "on_the_dopant_percent": 0.0, "on_the_replaced_atom_when_undoped_percent": 0.0}, "scattering_potential_for_electrons_eV_ang3": 2.0}, "agreement": "The methods agree on the number of free carriers. At the undoped lattice the gap widens in HSE06, r²SCAN, TASK and LAK. Against the rigid bands', the optical mass changes by no more than 8% in HSE06, r²SCAN, TASK and LAK."}, "run_times": ["PBEsol relaxation of a doped cell in VASP, 6 runs (80 atoms): 1,010 to 1,896 s each on 8 vCPUs (AMD EPYC, Intel Xeon).", "r²SCAN relaxation of a doped cell in VASP, 3 runs (80 atoms): 881 to 3,926 s each on 32 vCPUs (Intel Xeon).", "r²SCAN bands of the doped cell in VASP (80 atoms): 2,328 s on 32 vCPUs (Intel Xeon).", "r²SCAN stress of the doped cell in VASP (80 atoms): 4,407 s on 32 vCPUs (Intel Xeon).", "r²SCAN stress of the undoped cell in VASP (80 atoms): 1,286 s on 32 vCPUs (AMD EPYC).", "r²SCAN bands of the undoped cell in VASP (80 atoms): 695 s on 32 vCPUs (AMD EPYC).", "r²SCAN bands of the undoped cell with carriers in a uniform background in VASP (80 atoms): 1,858 s on 32 vCPUs (AMD EPYC).", "TASK bands of the doped cell in VASP (80 atoms): 2,641 s on 32 vCPUs (Intel Xeon).", "TASK bands of the undoped cell in VASP (80 atoms): 1,466 s on 32 vCPUs (Intel Xeon).", "TASK bands of the undoped cell with carriers in a uniform background in VASP (80 atoms): 1,407 s on 32 vCPUs (Intel Xeon).", "LAK bands of the doped cell in VASP (80 atoms): 2,133 s on 32 vCPUs (Intel Xeon).", "LAK bands of the undoped cell in VASP (80 atoms): 1,266 s on 32 vCPUs (AMD EPYC).", "LAK bands of the undoped cell with carriers in a uniform background in VASP (80 atoms): 1,211 s on 32 vCPUs (AMD EPYC).", "HSE06 bands of the doped cell in VASP (80 atoms): 10,552 s on 32 vCPUs (Intel Xeon).", "HSE06 bands of the undoped cell in VASP (80 atoms): 11,108 s on 32 vCPUs (AMD EPYC).", "HSE06 bands of the undoped cell with carriers in a uniform background in VASP (80 atoms): 12,364 s on 32 vCPUs (AMD EPYC)."]}